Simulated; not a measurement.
{"molecule": "IMe", "what": "How 1,3-dimethylimidazol-2-ylidene ionises, takes up an electron and breaks into ions, in the gas", "formula": "C5H8N2", "smiles": "CN1C=C[N+](C)=[C-]1", "about": "Each species is calculated as one molecule in vacuum, in its lowest form found. Molecules are chosen to fill series, and some have never been made.", "method": {"program": "PySCF 2.15.1, with density fitting. Our own code converges most of its orbitals, by direct minimisation, moves the atoms, and does some of its sums in a faster order.", "structures": "Relaxed in ωB97X-D3(BJ) and def2-TZVP (def2-SVP on C and H past 12 atoms), with core potentials beyond Kr, and with diffuse s and p functions for an anion. Differences of its forces gave the harmonic vibrations. Hirshfeld's charges and spins rest on spherical, spin-restricted Hartree–Fock atoms in their ground configurations, with fractional fillings.", "search": "A neutral's shapes, conformers and spins were searched with the learned potential OrbMol-v2, and then with DFT. Each ion was relaxed in its likely spins, first in def2-SVP, from the neutral's structure, from forms that the potential proposed and, with up to 8 atoms, from stretched and bent ones. It's the lowest form that any start reached, even if its bonds changed. Other isomers weren't searched for, and may lie lower.", "energies": "Differences of single points on those structures, with all electrons and scalar relativity (X2C), in x2c-TZVPPall with diffuse s, p and d functions (on H, x2c-TZVPall with a diffuse s). Each electronic state is the lowest found in ωB97X-D3(BJ), and the other methods start from it. Open shells are unrestricted, and so is a singlet where that was found to lower it. The main method is ωB97M-V, whose VV10 term is added after convergence, and B2GP-PLYP is a double hybrid. Each species has the spin that is lowest in ωB97M-V, unless all three other functionals put another lower. PBE0, and r²SCAN more so, tend to spread a hole or an extra electron too widely, which makes such ions too stable. An anion counts only if it holds its electron, in ωB97M-V and at its own structure, since the energy of one that doesn't depends on the basis.", "CCSD(T)": "On BHandHLYP's determinant of the same state, in x2c-QZVPPall with diffuse s to f functions (on H, x2c-TZVPPall with diffuse s and p). The empty orbitals are cut to the natural ones with fillings over about 10⁻⁴, and MP2 adds the rest. The valence is correlated, with the outer core of groups 1 to 12 and the filled d shell of groups 13 and 14. It isn't extrapolated to a complete basis.", "shared_terms": "Every method's value includes the same spin–orbit shift, from two-component X2C with Boettger's screening, in a split-valence basis, with 30% exact and 70% non-collinear Slater exchange, whose spin part is scaled where a transition metal's spin would otherwise change. In tests that scaling itself lowered a state by up to 0.14 eV (2% of an ionisation energy), and which states had it isn't recorded. The shift can also miss much of a degenerate level's lowering, which matters most in small radicals of heavy metals. Adiabatic values and thresholds are for 0 K, with the same unscaled zero-point energies. Vertical ones have none. An affinity is positive where the anion lies below the neutral.", "neutrals_whose_search_was_refined_in_PBE0-D3(BJ)_in_dft": ["CH3"]}, "checks_against_measurements": ["On 58 measured vertical ionisation energies of main-group molecules (all closed-shell, and mostly halides, hydrides and organics), ωB97M-V is off by a mean of 0.14 eV (1.3%), which passes the limit of 3% that was set beforehand, as do its trends. Its mean signed error is -0.7%, and its largest is 0.64 eV. Its differences between related molecules are 8% off, and 123 of the 123 that are clearly not zero have the right sign. The other methods' mean errors are PBE0-D3(BJ) 2.6% on 58, r²SCAN-D4 3.9% on 58, B2GP-PLYP-D3(BJ) 1.5% on 58, CCSD(T) 0.8% on 57.", "On 34 measured adiabatic ionisation energies of main-group molecules (mostly small hydrides, halides and alkyls, and none of Ga, In, Sn or Zn), ωB97M-V is off by a mean of 0.16 eV (1.6%), which passes the limit of 3% that was set beforehand, as do its trends. Its mean signed error is -1.5%, and its largest is 0.49 eV. Its differences between related molecules are 6% off, and 62 of the 63 that are clearly not zero have the right sign. The other methods' mean errors are PBE0-D3(BJ) 2.0% on 52, r²SCAN-D4 2.6% on 52, B2GP-PLYP-D3(BJ) 1.4% on 52, CCSD(T) 0.7% on 52. Cases that ωB97M-V was probably fitted to don't count for it.", "On 16 measured thresholds of dissociative ionisation (of halomethanes, three hydrides and three carbonyls), ωB97M-V is off by a mean of 0.25 eV (2.1%), which passes the limit of 3% that was set beforehand, as do its trends. Its mean signed error is -2.1%, and its largest is 0.86 eV. Its differences between related molecules are 8% off, and 20 of the 21 that are clearly not zero have the right sign. The other methods' mean errors are PBE0-D3(BJ) 0.8% on 16, r²SCAN-D4 2.1% on 16, B2GP-PLYP-D3(BJ) 4.0% on 16, CCSD(T) 1.0% on 14.", "Vertical affinities and the other thresholds have no check of their own."], "check_of_the_search": "120 of these molecules, of up to 25 atoms, were drawn at random and calculated again from other starts, with twice the search. Of 63 main-group ones, 59 kept their ionisation energies and adiabatic affinity within 0.05 eV (about 0.5% of an ionisation energy), and in 1 a value changed by over 0.2 eV or only one search found the ion. Of 57 with a transition metal, 54 kept their ionisation energies and adiabatic affinity within 0.05 eV (about 0.5% of an ionisation energy), and in none a value changed by over 0.2 eV or only one search found the ion.", "check_in_a_second_code": "Psi4 1.11 repeated ωB97M-V's single points for 56 small molecules drawn at random, from its own first guess and with no search for the electronic state. Of 99 adiabatic ionisation energies and affinities, 88 agree within 0.02 eV (about 0.2% of an ionisation energy, or 1% of an affinity), and 9 differ by over 0.1 eV. In 8 of those Psi4's total energies are the higher, as they would be if it stopped in a higher state. The median difference is 0.3 meV. ", "ionisation": {"vertical_ionisation_energy": {"eV": {"ωB97M-V": 8.27, "PBE0-D3(BJ)": 8.01, "r²SCAN-D4": 7.91, "B2GP-PLYP-D3(BJ)": 8.1, "CCSD(T)": 8.19}, "agreement": "They agree on its sign, and span 0.36 eV (4% of ωB97M-V's).", "of_which_eV": {"spin–orbit": 0.0}}, "adiabatic_ionisation_energy": {"eV": {"ωB97M-V": 7.84, "PBE0-D3(BJ)": 7.6, "r²SCAN-D4": 7.52, "B2GP-PLYP-D3(BJ)": 7.69, "CCSD(T)": 7.8}, "agreement": "They agree on its sign, and span 0.32 eV (4% of ωB97M-V's).", "of_which_eV": {"zero-point": 0.02, "spin–orbit": 0.0}}, "the_ion's_relaxation_from_the_neutral's_structure_in_ωB97M-V_eV": -0.44, "the_orbital_that_is_emptied_in_ωB97M-V": {"percent_on": {"C 2p": 64, "C 2s": 29}, "rms_radius_Å": 1.3, "without_that_electron_it_is_a": "doublet"}}, "attachment": {"notes": ["At the neutral's structure, IMe⁻ isn't bound in these calculations, so no vertical affinity is given.", "No form of IMe⁻ was found that holds its electron and lies less than 1 eV above IMe, in ωB97X-D3(BJ) and without zero-point energy."]}, "breaking": {"a_threshold_is": "The least energy that an electron has to bring, for two parts at rest in their lowest forms. An ion can appear later than that, since no barrier or rate of breaking is calculated, and attachment happens only at the molecule's resonances, which aren't calculated either. A negative threshold means that the step gives out energy. To break a bond into neutrals or an ion pair, an electron usually has to excite the molecule first, which can take several eV more than the energy given. Only the breaks that are listed were calculated, and another, such as one within a ligand or the loss of H2 or HX, may need less.", "breaks": [{"parts": [{"species": "C4H5N2 (SMILES C[N+]1=[C-][N]C=C1)", "spins": {"C4H5N2 (SMILES C[N+]1=[C-][N]C=C1)": "doublet", "C4H5N2⁺ (from the SMILES C[N+]1=[C-][N]C=C1)": "triplet", "C4H5N2⁻ (from the SMILES C[N+]1=[C-][N]C=C1)": "singlet"}, "in_ωB97M-V_eV": {"adiabatic ionisation energy": 8.51, "adiabatic electron affinity": 1.79}}, {"species": "CH3", "name": "methyl radical", "spins": {"CH3": "doublet", "CH3⁺": "singlet", "CH3⁻": "singlet"}, "in_ωB97M-V_eV": {"adiabatic ionisation energy": 9.74, "adiabatic electron affinity": 0.05}}], "thresholds": [{"bond dissociation energy at 0 K": "IMe → C4H5N2 (SMILES C[N+]1=[C-][N]C=C1) + CH3", "eV": {"ωB97M-V": 3.33, "PBE0-D3(BJ)": 3.13, "r²SCAN-D4": 2.86, "B2GP-PLYP-D3(BJ)": 3.15, "CCSD(T)": 3.24}, "agreement": "They agree on its sign, and span 0.47 eV (14% of ωB97M-V's).", "of_which_eV": {"zero-point": -0.29, "spin–orbit": 0.0}}, {"dissociative ionisation": "e⁻ + IMe → C4H5N2⁺ (from the SMILES C[N+]1=[C-][N]C=C1) + CH3 + 2 e⁻", "eV": {"ωB97M-V": 11.83, "PBE0-D3(BJ)": 11.61, "r²SCAN-D4": 11.27, "B2GP-PLYP-D3(BJ)": 11.72, "CCSD(T)": 11.83}, "agreement": "They agree on its sign, and span 0.56 eV (5% of ωB97M-V's).", "of_which_eV": {"zero-point": -0.31, "spin–orbit": 0.0}, "dissociation_energy_of_IMe⁺_into_these_in_ωB97M-V_eV": 3.99}, {"dissociative ionisation": "e⁻ + IMe → C4H5N2 (SMILES C[N+]1=[C-][N]C=C1) + CH3⁺ + 2 e⁻", "eV": {"ωB97M-V": 13.06, "PBE0-D3(BJ)": 13.12, "r²SCAN-D4": 13.01, "B2GP-PLYP-D3(BJ)": 12.93, "CCSD(T)": 13.05}, "agreement": "They agree on its sign, and span 0.19 eV (1% of ωB97M-V's).", "of_which_eV": {"zero-point": -0.25, "spin–orbit": 0.0}, "dissociation_energy_of_IMe⁺_into_these_in_ωB97M-V_eV": 5.22}, {"dissociative attachment": "e⁻ + IMe → C4H5N2⁻ (from the SMILES C[N+]1=[C-][N]C=C1) + CH3", "eV": {"ωB97M-V": 1.54, "PBE0-D3(BJ)": 1.55, "r²SCAN-D4": 1.29, "B2GP-PLYP-D3(BJ)": 1.44, "CCSD(T)": 1.44}, "agreement": "They agree on its sign, and span 0.26 eV (17% of ωB97M-V's).", "of_which_eV": {"zero-point": -0.35, "spin–orbit": 0.0}}, {"dissociative attachment": "e⁻ + IMe → C4H5N2 (SMILES C[N+]1=[C-][N]C=C1) + CH3⁻", "eV": {"ωB97M-V": 3.27, "PBE0-D3(BJ)": 3.21, "r²SCAN-D4": 2.99, "B2GP-PLYP-D3(BJ)": 3.2, "CCSD(T)": 3.19}, "agreement": "They agree on its sign, and span 0.28 eV (9% of ωB97M-V's).", "of_which_eV": {"zero-point": -0.32, "spin–orbit": 0.0}}, {"ion pair": "e⁻ + IMe → C4H5N2⁻ (from the SMILES C[N+]1=[C-][N]C=C1) + CH3⁺ + e⁻", "eV": {"ωB97M-V": 11.27, "PBE0-D3(BJ)": 11.54, "r²SCAN-D4": 11.45, "B2GP-PLYP-D3(BJ)": 11.22, "CCSD(T)": 11.25}, "agreement": "They agree on its sign, and span 0.32 eV (3% of ωB97M-V's).", "of_which_eV": {"zero-point": -0.31, "spin–orbit": 0.0}}]}, {"parts": [{"species": "C5H7N2 (SMILES [CH2]n1[c-][n+](C)cc1)", "spins": {"C5H7N2 (SMILES [CH2]n1[c-][n+](C)cc1)": "doublet", "C5H7N2⁺ (from the SMILES [CH2]n1[c-][n+](C)cc1)": "singlet", "C5H7N2⁻ (from the SMILES [CH2]n1[c-][n+](C)cc1)": "singlet"}, "in_ωB97M-V_eV": {"adiabatic ionisation energy": 6.72, "adiabatic electron affinity": 0.33}}, {"species": "H", "name": "hydrogen atom", "spins": {"H": "doublet", "H⁺": "singlet", "H⁻": "singlet"}, "in_ωB97M-V_eV": {"adiabatic ionisation energy": 13.45, "adiabatic electron affinity": 0.76}}], "thresholds": [{"bond dissociation energy at 0 K": "IMe → C5H7N2 (SMILES [CH2]n1[c-][n+](C)cc1) + H", "eV": {"ωB97M-V": 4.04, "PBE0-D3(BJ)": 3.89, "r²SCAN-D4": 3.81, "B2GP-PLYP-D3(BJ)": 3.97, "CCSD(T)": 4.06}, "agreement": "They agree on its sign, and span 0.25 eV (6% of ωB97M-V's).", "of_which_eV": {"zero-point": -0.39, "spin–orbit": 0.0}}, {"dissociative ionisation": "e⁻ + IMe → C5H7N2⁺ (from the SMILES [CH2]n1[c-][n+](C)cc1) + H + 2 e⁻", "eV": {"ωB97M-V": 10.76, "PBE0-D3(BJ)": 10.8, "r²SCAN-D4": 10.81, "B2GP-PLYP-D3(BJ)": 10.71, "CCSD(T)": 10.74}, "agreement": "They agree on its sign, and span 0.10 eV (1% of ωB97M-V's).", "of_which_eV": {"zero-point": -0.31, "spin–orbit": 0.0}, "dissociation_energy_of_IMe⁺_into_these_in_ωB97M-V_eV": 2.92}, {"dissociative ionisation": "e⁻ + IMe → C5H7N2 (SMILES [CH2]n1[c-][n+](C)cc1) + H⁺ + 2 e⁻", "eV": {"ωB97M-V": 17.49, "PBE0-D3(BJ)": 17.53, "r²SCAN-D4": 17.42, "B2GP-PLYP-D3(BJ)": 17.55, "CCSD(T)": 17.66}, "agreement": "They agree on its sign, and span 0.24 eV (1% of ωB97M-V's).", "of_which_eV": {"zero-point": -0.39, "spin–orbit": 0.0}, "dissociation_energy_of_IMe⁺_into_these_in_ωB97M-V_eV": 9.65}, {"dissociative attachment": "e⁻ + IMe → C5H7N2⁻ (from the SMILES [CH2]n1[c-][n+](C)cc1) + H", "eV": {"ωB97M-V": 3.71, "PBE0-D3(BJ)": 3.72, "r²SCAN-D4": 3.66, "B2GP-PLYP-D3(BJ)": 3.71, "CCSD(T)": 3.69}, "agreement": "They agree on its sign, and span 0.06 eV (2% of ωB97M-V's).", "of_which_eV": {"zero-point": -0.43, "spin–orbit": 0.0}}, {"dissociative attachment": "e⁻ + IMe → C5H7N2 (SMILES [CH2]n1[c-][n+](C)cc1) + H⁻", "eV": {"ωB97M-V": 3.28, "PBE0-D3(BJ)": 3.31, "r²SCAN-D4": 3.14, "B2GP-PLYP-D3(BJ)": 3.46, "CCSD(T)": 3.34}, "agreement": "They agree on its sign, and span 0.32 eV (10% of ωB97M-V's).", "of_which_eV": {"zero-point": -0.39, "spin–orbit": 0.0}}, {"ion pair": "e⁻ + IMe → C5H7N2⁺ (from the SMILES [CH2]n1[c-][n+](C)cc1) + H⁻ + e⁻", "eV": {"ωB97M-V": 10.0, "PBE0-D3(BJ)": 10.21, "r²SCAN-D4": 10.13, "B2GP-PLYP-D3(BJ)": 10.2, "CCSD(T)": 10.01}, "agreement": "They agree on its sign, and span 0.21 eV (2% of ωB97M-V's).", "of_which_eV": {"zero-point": -0.31, "spin–orbit": 0.0}}]}], "notes": ["In ωB97M-V the lowest dissociative ionisation here is e⁻ + IMe → C5H7N2⁺ (from the SMILES [CH2]n1[c-][n+](C)cc1) + H + 2 e⁻, at 10.76 eV. It's the lowest in the other methods too.", "In ωB97M-V the lowest dissociative attachment here is e⁻ + IMe → C4H5N2⁻ (from the SMILES C[N+]1=[C-][N]C=C1) + CH3, at 1.54 eV. It's the lowest in the other methods too."]}, "structures": [{"species": "IMe", "spin": "singlet", "starts_relaxed": {"by the learned potential": 16, "by DFT": 1}, "in_ωB97X-D3(BJ)": {"parts": [{"part": "CH3", "count": 2, "distances_Å": {"C–H": [1.097, 1.101, 1.101]}, "Hirshfeld_charge_e": 0.12}, {"part": "N", "count": 1, "distances_Å": {"C–N": 1.451}, "Hirshfeld_charge_e": -0.06}, {"part": "CH", "count": 1, "distances_Å": {"N–C": 1.389, "C–H": 1.087}, "Hirshfeld_charge_e": 0.03}, {"part": "CH", "count": 1, "distances_Å": {"C–C": 1.356, "C–H": 1.087}, "Hirshfeld_charge_e": 0.03}, {"part": "N", "count": 1, "distances_Å": {"C–N": [1.389, 1.451]}, "Hirshfeld_charge_e": -0.06}, {"part": "C", "count": 1, "distances_Å": {"N–C": [1.363, 1.363]}, "Hirshfeld_charge_e": -0.18}], "zero_point_energy_eV": 3.477, "atoms_Å": "C 0.000 0.000 0.000; N -1.385 0.361 0.235; C -1.784 1.560 0.812; C -3.138 1.517 0.861; N -3.501 0.295 0.309; C -4.874 -0.150 0.167; C -2.432 -0.449 -0.091; H 0.010 -0.993 -0.464; H 0.562 -0.035 0.947; H 0.484 0.722 -0.676; H -1.080 2.325 1.129; H -3.863 2.235 1.235; H -5.366 -0.220 1.150; H -5.446 0.541 -0.472; H -4.855 -1.142 -0.299"}}, {"species": "IMe⁺", "spin": "doublet", "⟨S²⟩_in_ωB97M-V": 0.76, "starts_relaxed": {"by the learned potential": 32, "by DFT": 2}, "in_ωB97X-D3(BJ)": {"parts": [{"part": "CH3", "count": 2, "distances_Å": {"C–H": [1.096, 1.098, 1.098]}, "Hirshfeld_charge_e": 0.26, "Hirshfeld_spin": 0.01}, {"part": "N", "count": 1, "distances_Å": {"C–N": 1.469}, "Hirshfeld_charge_e": 0.0, "Hirshfeld_spin": 0.05}, {"part": "CH", "count": 1, "distances_Å": {"N–C": 1.394, "C–H": 1.088}, "Hirshfeld_charge_e": 0.14, "Hirshfeld_spin": 0.02}, {"part": "CH", "count": 1, "distances_Å": {"C–C": 1.362, "C–H": 1.088}, "Hirshfeld_charge_e": 0.14, "Hirshfeld_spin": 0.02}, {"part": "N", "count": 1, "distances_Å": {"C–N": [1.394, 1.469]}, "Hirshfeld_charge_e": 0.0, "Hirshfeld_spin": 0.05}, {"part": "C", "count": 1, "distances_Å": {"N–C": [1.319, 1.319]}, "Hirshfeld_charge_e": 0.2, "Hirshfeld_spin": 0.84}], "zero_point_energy_eV": 3.496, "atoms_Å": "C 0.000 0.000 0.000; N -1.394 0.393 0.250; C -1.825 1.588 0.824; C -3.185 1.547 0.873; N -3.583 0.328 0.327; C -4.965 -0.147 0.173; C -2.480 -0.305 -0.020; H 0.006 -0.991 -0.468; H 0.540 -0.036 0.955; H 0.464 0.732 -0.674; H -1.117 2.351 1.142; H -3.912 2.266 1.243; H -5.437 -0.206 1.163; H -5.515 0.551 -0.471; H -4.945 -1.141 -0.288"}}], "run_times": ["search over shapes, conformers and spins, with the learned potential OrbMol-v2, 3 runs (11 to 15 atoms): 18 to 29 s each on 4 vCPUs (AMD EPYC).", "ωB97X-D3(BJ) relaxations of a neutral species, with its vibrations, and its single points in four functionals and with spin–orbit coupling, and its ions at that structure, its Hartree–Fock orbitals and its dipole in small fields, in PySCF, 2 runs (14 to 15 atoms): 391 to 701 s each on 8 vCPUs (AMD EPYC).", "CCSD(T) in a quadruple-zeta basis, in PySCF, 8 runs (14 to 15 atoms): 236 to 1,448 s each on 16 vCPUs (AMD EPYC).", "search over the ions' shapes, conformers and spins, with the learned potential OrbMol-v2, 4 runs (4 to 15 atoms): 24 to 96 s each on 4 vCPUs (AMD EPYC).", "ωB97X-D3(BJ) relaxations of a cation, with its vibrations, and its single points in four functionals and with spin–orbit coupling, in PySCF, 2 runs (14 to 15 atoms): 265 to 381 s each on 8 vCPUs (AMD EPYC, Intel Xeon).", "ωB97X-D3(BJ) relaxations of an anion, in PySCF (15 atoms): 214 s on 8 vCPUs (AMD EPYC).", "ωB97X-D3(BJ) relaxations of a neutral species, with its vibrations, and its single points in four functionals and with spin–orbit coupling, and its ions at that structure, its Hartree–Fock orbitals and its dipole in small fields, in PySCF, 3 runs (1 to 11 atoms): 6 to 1,124 s each on 4 vCPUs (AMD EPYC).", "CCSD(T) in a quadruple-zeta basis, in PySCF, 6 runs (11 atoms): 158 to 932 s each on 8 vCPUs (AMD EPYC, Intel Xeon).", "ωB97X-D3(BJ) relaxations of a cation, with its vibrations, and its single points in four functionals and with spin–orbit coupling, in PySCF, 3 runs (1 to 11 atoms): 4 to 785 s each on 4 vCPUs (AMD EPYC).", "ωB97X-D3(BJ) relaxations of an anion, with its vibrations, and its single points in four functionals and with spin–orbit coupling, in PySCF, 3 runs (1 to 11 atoms): 4 to 614 s each on 4 vCPUs (AMD EPYC).", "CCSD(T) in a quadruple-zeta basis, in PySCF, 6 runs (1 to 4 atoms): 4 to 14 s each on 4 vCPUs (AMD EPYC).", "ωB97X-D3(BJ) relaxations of an anion, with its vibrations, and its single points in four functionals and with spin–orbit coupling, in PySCF (14 atoms): 612 s on 8 vCPUs (AMD EPYC)."]}